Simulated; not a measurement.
{"formula": "Ba3Pd4Zn2", "space_group": "C2/m", "property": "plasma frequency and Fermi velocity", "method": {"name": "r²SCAN", "program": "The DFT code and BoltzTraP2 26.3.1", "known_error": "In our tests on 28 metals, its plasma frequencies missed the measured ones by 13% in the median and were mostly too high, most of all in the magnets Fe and FeSn, at 1.7 and 2.6 times the measured."}, "notes": ["BoltzTraP2 interpolated the bands from 1876 irreducible k-points. The sums over the Fermi surface are at 300 K, without spin–orbit coupling. The plasma frequency is Drude's, unscreened. All electrons are taken to have one mean free path λ, which isn't calculated. Correlations that make electrons heavier are left out."], "values": {"plasma_frequency_eV": 3.08, "rms_fermi_velocity_1e5_m_per_s": 4.6, "resistivity_times_mean_free_path_1e-16_ohm_m2": 25.2, "lowest_plasma_frequency_eV": 1.96, "highest_plasma_frequency_eV": 3.79, "resistivity_times_mean_free_path_along_best_axis_1e-16_ohm_m2": 17.6, "resistivity_times_mean_free_path_along_worst_axis_1e-16_ohm_m2": 51.2}, "structure": {"cell": {"a": 11.982, "b": 4.479, "c": 9.319, "beta": 111.25}, "sites": [["Ba", "2a", 0, 0, 0], ["Ba", "4i", 0.3773, 0, 0.3114], ["Pd", "4i", 0.1625, 0, 0.43], ["Pd", "4i", 0.2775, 0, 0.9325], ["Zn", "4i", 0.3367, 0, 0.6968]], "relaxed_in": "r²SCAN", "starting_structure": "a calculated one from the Alexandria database"}, "ground_state": {"method": "r²SCAN", "program": "dft", "energy_above_hull_meV_per_atom": 43, "magnetic_order": "none"}, "notes_on_the_results": {"notes": ["The plasma frequency is 3.79 eV along b, 3.20 at 2° from the normal to the ab plane and 1.96 at 2° from a, with a root mean square of 3.08. On their own k-mesh, these sums have 0.44 states per eV and atom at the Fermi level.", "The resistivity times λ is 17.6 × 10⁻¹⁶ Ω m² along b, 23.3 at 3° from the normal to the ab plane and 51.2 at 3° from a, with a harmonic mean of 25.2.", "The remaining notes are on the crystal's structure and ground state.", "Another structure of this formula, one built by analogy with a form of Ba₃Pd₄In₂, in space group C2/m too but with its atoms arranged differently, lies 15 meV per atom below the crystal."]}, "run_times": {"this_property": ["r²SCAN single point with band energies, 8 runs (9 atoms, 240 k-points): from 14 s to 40 s (both of those: bands at 320 k-points) on 16 vCPUs, summing to 2.7 min.", "BoltzTraP2, band interpolation and Boltzmann transport, 4 runs (9 atoms, 4 bands): from 3 s (104 irreducible k-points) to 17 s (1,876 irreducible k-points) on 4 vCPUs (Intel Xeon), summing to 29 s.", "Together these used 46 vCPU-minutes."]}}